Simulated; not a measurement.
{"formula": "MgZn2S3", "space_group": "Cmc2_1", "property": "relaxed structure and formation energy", "method": {"name": "r²SCAN", "program": "dft", "known_error": "On compounds other than oxides and halides in our tests, it missed measured formation enthalpies by 0.06 eV per atom and volumes by 1.6% on average. Its competing phases and elements may have used any of our builds. Put on one zero, their energies agreed within 0.13 meV per atom in nine of ten, but about one magnetic run in fifty ended in another state."}, "notes": ["A learned potential took the relaxation's first steps, and DFT finished it. No distortion of lower symmetry was looked for, except any that an order of spins or orbitals brings, so the crystal may be unstable against one.", "The hull is built from a list of measured and predicted phases of these elements, in the same method. Most of those were relaxed by a learned potential and then loosely by DFT, which in a few left the potential's cell as it was.", "A label such as S1 counts that element's sites, in the structure's order.", "The formation energy is relative to hcp Mg, hcp Zn and orthorhombic S₈.", "Our list of phases has no other structure of this formula, so none was compared.", "The gap in r²SCAN is typically 20 to 30% too narrow, by our tests."], "values": {"formation_energy_eV_per_atom": -1.196, "energy_above_hull_meV_per_atom": 17, "cohesive_energy_eV_per_atom": 3.45, "band_gap_eV": 3.25, "gap_is_direct": true, "least_direct_gap_eV": 3.25, "density_g_per_cm3": 3.37, "volume_Å3_per_atom": 20.6, "magnetic_order": "none", "dimensions_of_bonding": 3, "is_polar": true, "nearest_neighbours_Å": {"Zn–S": 2.34, "Mg–S": 2.45}, "neighbours": {"Mg": "4 S at 2.45 Å [MgS₄ tetrahedron]", "Zn": "4 S at 2.34 Å [ZnS₄ tetrahedron]", "S1": "2 Zn at 2.34 Å and 2 Mg at 2.45 Å", "S2": "3 Zn at 2.34 Å and 1 Mg at 2.45 Å"}, "shortest_distances_of_other_pairs_Å": {"Zn–Zn": 3.86, "Mg–Zn": 3.86, "Mg–Mg": 3.9}, "lowest_mixture_of_other_formulas": [{"formula": "ZnS", "space_group": "F-43m", "share_of_atoms": 0.667, "formation_energy_eV_per_atom": -0.982, "structure_is_from": "the Materials Project"}, {"formula": "MgS", "space_group": "Fm-3m", "share_of_atoms": 0.333, "formation_energy_eV_per_atom": -1.677, "structure_is_from": "the Materials Project"}], "energy_above_that_mixture_meV_per_atom": 17}, "structure": {"cell": {"a": 11.644, "b": 6.723, "c": 6.317}, "sites": [["Mg", "4a", 0, 0.1704, 0], ["Zn", "8b", 0.1686, 0.3349, 0.4986], ["S", "4a", 0, 0.1779, 0.6125], ["S", "8b", 0.1726, 0.3394, 0.1278]], "relaxed_in": "r²SCAN", "before_relaxation": {"source": "a calculated one from the Alexandria database", "space_group": "Cmc2_1", "cell": {"a": 11.743, "b": 6.781, "c": 6.374}, "sites": [["Mg", "4a", 0, 0.1702, 0], ["Zn", "8b", 0.1684, 0.3347, 0.4991], ["S", "4a", 0, 0.1769, 0.6136], ["S", "8b", 0.1722, 0.339, 0.128]]}}, "notes_on_the_results": {"notes": ["Through its 4 S, Mg shares corners with 2 Mg (Mg–S–Mg 106°) and 10 Zn. Through its 4 S, Zn shares corners with 5 Mg and 7 Zn (Zn–S–Zn 111 to 114°).", "The relaxed crystal is itself among the listed phases, one from Alexandria.", "No moments survive from a start with parallel spins.", "The band gap is direct, at Γ."]}, "run_times": {"relaxation_and_ground_state": ["The learned potential PET-MAD, first guess at the structure, which DFT may not use (12 atoms): 12 s on 4 vCPUs (AMD EPYC).", "r²SCAN single point, 2 runs (12 atoms): 10 s (144 k-points) and 19 s (36 k-points, spin-polarised) on 4 vCPUs.", "r²SCAN relaxation (12 atoms, 36 k-points, 4 steps): 11 s on 4 vCPUs (Intel Xeon 6975P-C).", "r²SCAN single point with band energies, 2 runs (12 atoms, 36 k-points): 11 s (bands at 59 k-points) and 12 s (bands at 4 k-points) on 4 vCPUs.", "Together these used 5.0 vCPU-minutes."]}}